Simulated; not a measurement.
{"formula": "Ce7Ni3", "space_group": "P6_3mc", "property": "relaxed structure and ground state", "method": {"name": "PBE+D3", "program": "dft", "in_general": "The crystal is relaxed with density functional theory in a plane-wave PAW code, using PBE+D3, with spin. That is PBE, a GGA functional, with the D3(BJ) correction for dispersion forces. DFT starts from a learned potential's guess (PET-MAD or PET-OMat) where that lies near the starting structure, and from the starting structure too where the guess goes far. A few collinear magnetic orders are tried wherever a moment survives, and the relaxation keeps the starting symmetry unless such an order lowers it. All this is at 0 K, for perfectly ordered crystals, without zero-point energy, spin–orbit coupling or a Hubbard U."}, "notes": ["Ce's 4f electrons are in the valence. Functionals often place such levels poorly, and we haven't tested PBE+D3 on them."], "values": {"volume_Å3_per_atom": 22.25, "density_g_per_cm3": 8.63, "formation_energy_eV_per_atom": -0.114, "band_gap_eV": 0.0, "magnetic_order": "none"}, "structure": {"cell": {"a": 9.343, "c": 5.888}, "sites": [["Ce", "2b", "1/3", "2/3", 0], ["Ce", "6c", 0.1296, 0.8704, 0.1753], ["Ce", "6c", 0.4588, 0.5412, 0.4408], ["Ni", "6c", 0.1873, 0.8127, 0.7178]], "relaxed_in": "PBE+D3", "starting_structure": "a measured one from the Crystallography Open Database", "before_relaxation": {"space_group": "P6_3mc", "cell": {"a": 9.92, "c": 6.33}, "sites": [["Ce", "2b", "1/3", "2/3", 0], ["Ce", "6c", 0.125, 0.875, 0.2112], ["Ce", "6c", 0.4609, 0.5391, 0.5123], ["Ni", "6c", 0.1882, 0.8118, 0.7608]]}}, "measured": ["Measured at an unlisted temperature: a = 9.920 Å and c = 6.330 Å (Roof et al., Acta Crystallographica 14, 1084, 1961; COD 2310310). The relaxed volume is 17.5% smaller. In the measured cell, the relaxed fractional coordinates put every atom within 0.29 Å of its measured place."], "notes_on_the_results": {"notes": ["Relaxed Ce₇Ni₃: space group P6_3mc, 20 atoms in the primitive cell, 22.25 Å³ per atom, 8.63 g/cm³", "Neighbours: Ce1 has 3 Ni at 2.89 Å and 9 Ce (3 at 3.30, 3 at 3.38 and 3 at 3.45 Å). Ce2 has 4 Ni (2 at 2.70, 1 at 2.85 and 1 at 3.33 Å) and 11 Ce at 3.28 to 3.63 Å. Ce3 has 4 Ni (2 at 2.75 and 2 at 3.27 Å, the nearest two 96° apart) and 10 Ce at 3.23 to 3.61 Å. Ni has 9 Ce (6 at 2.70 to 2.89 and 3 at 3.27 to 3.33 Å).", "DFT ends in this structure both from the starting structure and from a learned potential's guess.", "Formation energy: −0.114 eV per atom, from fcc Ce (space group Fm-3m) and ferromagnetic fcc Ni (space group Fm-3m).", "Magnetism: no moments. No lower state came from starting with parallel or opposed spins.", "Band gap (PBE+D3): none, so it is a metal. The density of states at the Fermi level, averaged over about 0.1 eV, is 2.56 per eV per atom."]}, "run_times": {"this_calculation": ["PBE+D3 single point, 10 runs (20 atoms): from 25 s (96 k-points, light settings) to 12 min (96 k-points, spin-polarised, light settings) on 4 vCPUs (AMD EPYC), summing to 57 min.", "PBE+D3 single point, 3 runs (20 atoms, 96 k-points, spin-polarised, light settings): 5.3 to 7.2 min each on 16 vCPUs (AMD EPYC), summing to 18 min.", "PBE+D3 relaxation, 3 runs (20 atoms): from 3.9 min (112 k-points, 8 steps) to 4.6 min (45 k-points, spin-polarised, 6 steps) on 16 vCPUs, summing to 13 min.", "PBE+D3 relaxation (20 atoms, 45 k-points, 2 steps): 40 s on 4 vCPUs (AMD EPYC).", "PBE+D3 single point with band energies (20 atoms, 175 k-points, bands at 72 k-points): 80 s on 16 vCPUs (AMD EPYC).", "s-dftd3, D3 dispersion energies at several volumes (20 atoms): 1 s on 4 vCPUs (Intel Xeon).", "Together these used 13 vCPU-hours."]}}